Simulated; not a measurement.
{"formula": "Sr2CaPd4Ga3", "space_group": "P-4m2", "property": "plasma frequency and Fermi velocity", "method": {"name": "r²SCAN", "program": "The DFT code and BoltzTraP2 26.3.1", "known_error": "In our tests on 28 metals, its plasma frequencies missed the measured ones by 13% in the median and were mostly too high, most of all in the magnets Fe and FeSn, at 1.7 and 2.6 times the measured."}, "notes": ["BoltzTraP2 interpolated the bands from 252 irreducible k-points. The sums over the Fermi surface are at 300 K, without spin–orbit coupling. The plasma frequency is Drude's, unscreened. All electrons are taken to have one mean free path λ, which isn't calculated. Correlations that make electrons heavier are left out."], "structure": {"cell": {"a": 4.425, "c": 10.971}, "sites": [["Sr", "2g", 0, 0.5, 0.2714], ["Ca", "1a", 0, 0, 0], ["Pd", "1c", 0.5, 0.5, 0.5], ["Pd", "1d", 0, 0, 0.5], ["Pd", "2g", 0, 0.5, 0.8446], ["Ga", "1b", 0.5, 0.5, 0], ["Ga", "2g", 0, 0.5, 0.6124]], "relaxed_in": "r²SCAN", "starting_structure": "a calculated one from the Alexandria database"}, "values": {"plasma_frequency_eV": 3.94, "rms_fermi_velocity_1e5_m_per_s": 4.91, "resistivity_times_mean_free_path_1e-16_ohm_m2": 16.3, "lowest_plasma_frequency_eV": 3.5, "highest_plasma_frequency_eV": 4.14, "resistivity_times_mean_free_path_along_best_axis_1e-16_ohm_m2": 14.6, "resistivity_times_mean_free_path_along_worst_axis_1e-16_ohm_m2": 21.5}, "ground_state": {"method": "r²SCAN", "program": "dft", "energy_above_hull_meV_per_atom": 50, "magnetic_order": "none"}, "notes_on_the_results": {"notes": ["The plasma frequency is 4.14 eV in the ab plane and 3.50 along c, with a root mean square of 3.94. On their own k-mesh, these sums have 0.53 states per eV and atom at the Fermi level.", "The resistivity times λ is 14.6 × 10⁻¹⁶ Ω m² in the ab plane and 21.5 along c, with a harmonic mean of 16.3."]}, "run_times": {"this_property": ["r²SCAN single point with band energies (10 atoms, 200 k-points, bands at 50 k-points): 33 s on 4 vCPUs (AMD EPYC).", "r²SCAN single point with band energies, 4 runs (10 atoms, 200 k-points): from 15 s (bands at 105 k-points) to 28 s (bands at 320 k-points) on 16 vCPUs (AMD EPYC), summing to 91 s.", "BoltzTraP2, band interpolation and Boltzmann transport, 3 runs (10 atoms, 9 bands): from 5 s (50 irreducible k-points) to 6 s (252 irreducible k-points) on 4 vCPUs (Intel Xeon), summing to 16 s.", "Together these used 28 vCPU-minutes."]}}